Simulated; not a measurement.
{"reaction": "[Sn(C₃H₄N₂)(H₂O)₃]²⁺ + C₃H₄N₂ ⇌ [Sn(C₃H₄N₂)₂(H₂O)₂]²⁺ + H₂O", "what": "Binding of C₃H₄N₂, to give Sn(II) with 2 × imidazole, at a net charge of +2", "ligand": {"name": "imidazole", "as_a_neutral_molecule": "C₃H₄N₂", "SMILES_without_its_movable_protons,_and_with_its_donors_numbered": "c1c[n-:1]c[n:2]1"}, "about": "An equilibrium in water at 25 °C and infinite dilution, of the sort that decides what wet etches, cleans and polishes dissolve and keep in solution. A complex here has one central atom, and is given in its lowest form found, with whatever number of bound waters that has. Ions and ligands are crossed to fill series, so many of these species would really precipitate, polymerise or react further, or form too slowly to be seen, and none of that is considered.", "series": ["Binding of C₃H₄N₂, to give M(II) with 2 × imidazole, at a net charge of +2", "Binding of L, with a charge of 0, to give Sn(II) with 2 × L, at a net charge of +2", "Binding of C₃H₄N₂, to give Sn(II) with n × imidazole, at a net charge of +2"], "method": {"solvent": "There are two models of the water, both inside a continuum. The fuller one gives each solute 12 explicit outer waters, beyond any that are bound to its centre. The other has no outer waters. The continuum has no hydrogen bonds, and hydrates small or highly charged ions too weakly, so without outer waters a reaction that neutralises charge is often too favourable by many powers of ten.", "structures": "The learned potential OrbMol-v2, with a cheap continuum and corrections from DFT, searched the number of bound waters, the donors, the protons' places, the shape and the conformation. The lowest forms were then relaxed in B3LYP-D4 by PySCF, in C-PCM water with SMD's radii, with def2-SVP on H to F, def2-TZVP on heavier atoms (less the main groups' f functions), and diffuse functions on N, chalcogens and halogens. They were ranked by their free energy in ωB97M-V, the main method, less 8 kJ/mol for each bound water, which is our estimate of its gain from outer waters. The lowest was given outer waters, as were any close second and any likely form with one or two more bound waters, which may last only among outer ones. The lowest of those was then taken, by that method and the potential's vibrations, or by DFT's own where those were in doubt. It's used in every method. The model with no outer waters uses the form from which that cluster was begun, which needn't be its own lowest. Except under its clusters, a species is described below as it is with no outer waters.", "outer_waters": "The learned potential searched about 250 arrangements of the outer waters on that form, and B3LYP-D4 relaxed the whole of the likeliest cluster in which the solute keeps its protons and ligands. Its vibrations are from one-sided differences of DFT's forces, less the potential's estimate of their anharmonic error. A solute X has the chemical potential of X(H₂O)₁₂, less that of (H₂O)₁₂ at a twelfth of the liquid's concentration. One minimum so stands for the liquid's many arrangements. Bound waters may come off as it relaxes, which leaves more than 12 outer ones, and those further ones are subtracted at water's own chemical potential. The solute's conformation isn't searched again among the waters, so it may keep an inner hydrogen bond that they would really open. A free ligand, or an ion with only water's ligands, usually has the mean of two or three independent searches. Any CCSD(T) value with outer waters is ωB97M-V's, plus what CCSD(T) changes in the reaction without them, in which each proton is for this counted as H₃O⁺ less H₂O. There is none if a species has another form among the waters.", "free_energies": "All methods share the terms for nuclear motion: a rigid rotor with B3LYP-D4's unscaled harmonic vibrations, from differences of its forces, with Grimme's free-rotor entropy for modes under about 100 cm⁻¹. Small imaginary wavenumbers, which waters' nearly free turns often give, count as real. The terms include the spin's multiplicity and the symmetry number, which for a complex and its clusters is that of its donors on the nearest ideal polyhedron, halved if it's chiral and its ligand isn't. A linear complex has the whole molecule's, if that is larger. Other forms, conformers and orbital degeneracy aren't counted. Solutes are at 1 mol/L, and water is the pure liquid.", "energies": "Final energies are single points by PySCF, in the def2-TZVPD basis with density fitting, in SMD's continuum of water at 25 °C, with SMD18's radii for Br and I and at least 2 Å for each metal. Elements past Kr have def2's scalar-relativistic core potentials, and there is no other relativity, no spin–orbit coupling and no counterpoise correction. The second continuum is C-PCM, with 1.2 times the van der Waals radii (1.32 Å for H, and at least 2.4 Å for metals) and no surface tensions. The values in a vacuum are on the same structures. There most ions with two or more negative charges don't bind their last electrons, which only the basis holds in. CCSD(T) is a composite estimate of its basis limit in a vacuum, with ωB97M-V's solvation energy added: Hartree–Fock in quadruple zeta, MP2's correlation extrapolated from triple and quadruple zeta (both by PySCF), and Psi4's DLPNO-CCSD(T) less its local MP2 in triple zeta, with its normal cut-offs, but for a tight one on pairs and looser ones on triples. The bases are jun-cc-pV(n+d)Z for H, B to F and Al to Cl, cc-pwCVnZ for the d block, and aug-cc-pwCVnZ less its highest diffuse shell for the heavier p block, with core potentials from Cu on. The d block's outer cores and the heavier p block's d shells are correlated, and other cores are frozen. On 14 small reactions of ours, the local approximation was 0.014 eV (0.6% of their mean size) from canonical CCSD(T) on average, and at most 0.04 eV (3%), and bound every complex a little too weakly.", "water": "With outer waters, a water molecule's chemical potential is the step from (H₂O)₁₂ to (H₂O)₁₃, by the means of about 16 searches of each. Without them, it's that of one molecule in the continuum, at 55.34 mol/L.", "properties": "Charges, spins and Wiberg's bond orders are of ωB97M-V's orbitals in SMD, in intrinsic atomic orbitals that are built on the free atoms' Hartree–Fock orbitals. The frontier levels are that calculation's too, where the lowest empty one is often a diffuse state, and the dipole is about the centre of mass.", "tests": "Of 464 species that were searched again with twice the starts, 13 came out over 14 kJ/mol lower with outer waters, which is 2.5 powers of ten in a constant, and 13 as much higher. The largest fall was 25 kJ/mol. Of 925 searches of outer waters on ions that had several, 1 ended over 25 kJ/mol above their middle one, or the lower of two. Such a stray is left out, but wouldn't be noticed in a complex with a ligand, which nearly always has only one. In 189 reactions with no outer waters, ωB97M-V/def2-QZVPPD was 2.9 kJ/mol from the main method on average (4.2% of their free energies' mean size). In 189 reactions with no outer waters, ωB97M-V by Psi4 was 0.9 kJ/mol from the main method on average (1.3% of their free energies' mean size).", "runs": "The runs below include those on rival forms, whose warnings needn't apply to the forms that are used."}, "results": [{"model": "with 12 outer waters", "equation": "[Sn(C₃H₄N₂)(H₂O)₃]²⁺ + C₃H₄N₂ ⇌ [Sn(C₃H₄N₂)₂(H₂O)₂]²⁺ + H₂O", "known_error": "Against 553 binding constants that were measured, or follow from measured constants, ωB97M-V's values with 12 outer waters were 2.5 powers of ten off on average (50% of their mean size), with a mean error of +1.8. The other methods' average misses were: PBE0-D3(BJ) 3.3, r²SCAN-D4 2.9, CCSD(T) 2.5 (on 131). Between like-charged cases that differ only in the ion or the ligand, the 2741 changes were off by 67% of their measured mean size, and 92% of the 1754 of a power of ten or more had the right sign. Within one oxidation state, the 2708 changes were off by 67% of their measured mean size, and 92% of the 1736 of a power of ten or more had the right sign. The check of ωB97M-V, whose marks were 2 powers of ten, 50% and 85%, was missed. For the 270 with a ligand that we class, like this one, as binding by one donor, the mean error was +0.3, with a standard deviation of 1.9. For the 78 with this case's charges, the mean error was +2.4, with a standard deviation of 1.8. For the 15 with this ion, the mean error was +0.1, with a standard deviation of 3.9. For the 24 with this ligand, the mean error was +1.0, with a standard deviation of 1.2.", "scatter": "Independent searches of one solute's outer waters scatter by about 6 kJ/mol, which here is a standard deviation of about 1.5 in the value.", "log₁₀ K of binding": {"ωB97M-V": 5.3, "PBE0-D3(BJ)": 3.7, "r²SCAN-D4": 3.5, "CCSD(T)": 5.8}, "agreement": "The 4 methods agree in sign, and span 2.3, or 43% of ωB97M-V's value. They share the structures and the model of the water, whose errors aren't in that spread."}, {"model": "with no outer waters", "equation": "[Sn(C₃H₄N₂)(H₂O)₃]²⁺ + C₃H₄N₂ ⇌ [Sn(C₃H₄N₂)₂(H₂O)₂]²⁺ + H₂O", "known_error": "Against 553 binding constants that were measured, or follow from measured constants, ωB97M-V's values with no outer waters were 9.3 powers of ten off on average (185% of their mean size), with a mean error of +9.3. The other methods' average misses were: PBE0-D3(BJ) 10.0, r²SCAN-D4 10.1, LC-ωPBE-D3(BJ) 10.4, CCSD(T) 9.1 (on 188). Between like-charged cases that differ only in the ion or the ligand, the 2741 changes were off by 121% of their measured mean size, and 93% of the 1754 of a power of ten or more had the right sign. Within one oxidation state, the 2708 changes were off by 120% of their measured mean size, and 93% of the 1736 of a power of ten or more had the right sign. The check of ωB97M-V, whose marks were 2 powers of ten, 50% and 85%, was missed. For the 270 with a ligand that we class, like this one, as binding by one donor, the mean error was +6.9, with a standard deviation of 5.1. For the 78 with this case's charges, the mean error was +4.3, with a standard deviation of 3.5. For the 15 with this ion, the mean error was +10.8, with a standard deviation of 7.8. For the 24 with this ligand, the mean error was +1.2, with a standard deviation of 1.1.", "log₁₀ K of binding": {"ωB97M-V": 3.4, "PBE0-D3(BJ)": 4.0, "r²SCAN-D4": 3.4, "LC-ωPBE-D3(BJ)": 4.9, "CCSD(T)": 3.9}, "agreement": "The 5 methods agree in sign, and span 1.5, or 44% of ωB97M-V's value. They share the structures and the model of the water, whose errors aren't in that spread.", "in_another_continuum": {"ωB97M-V in C-PCM": 5.0}}], "free_energy's_parts_kJ_per_mol": {"ωB97M-V energy in a vacuum": -138.6, "ωB97M-V SMD solvation": 92.2, "B3LYP-D4 nuclear motion, with spin and symmetry": 27.1, "total with no outer waters": -19.3, "ωB97M-V change to the model with outer waters": -10.8, "total with 12 outer waters": -30.1}, "species": [{"species": "[Sn(C₃H₄N₂)(H₂O)₃]²⁺", "spin": "singlet", "coordination_number": 4, "shape": "distorted seesaw", "bonds_to_the_centre": [{"donor": "ring N of C₃H₄N₂", "B3LYP-D4_lengths_Å": [2.252], "ωB97M-V_bond_orders": [0.49]}, {"donor": "H₂O", "B3LYP-D4_lengths_Å": [2.316, 2.468, 2.469], "ωB97M-V_bond_orders": [0.34, 0.26, 0.26]}], "ωB97M-V_charges_e": {"Sn": 1.21, "C₃H₄N₂": 0.31, "H₂O, on average": 0.16}, "the_ligands'_movable_protons_are_on": {"ring N": 1}, "most_positive_proton": {"on": "O", "ωB97M-V_charge_e": 0.444, "B3LYP-D4_bond_length_Å": 0.974}, "ωB97M-V_levels_eV": {"highest filled": -9.593, "lowest empty": 0.333}, "ωB97M-V_dipole_D": 9.62, "ωB97M-V_SMD_solvation_energy_kJ_per_mol": -852.3, "CCSD_T1_diagnostic": 0.0126, "B3LYP-D4_zero_point_energy_kJ_per_mol": 382.9, "symmetry_number": 1, "searched": {"relaxations by the learned potential": 176, "constitutions ranked by DFT": 12, "forms that DFT began to relax": 9}, "other_forms": [{"form": "[Sn(C₃H₄N₂)(H₂O)₅]²⁺", "spin": "singlet", "shape": "pentagonal pyramidal", "donors": {"ring N of C₃H₄N₂": 1, "H₂O": 5}, "the_ligands'_movable_protons_are_on": {"ring N": 1}, "free_energy_above_it_with_no_outer_waters_kJ_per_mol": {"ωB97M-V": 15.8, "PBE0-D3(BJ)": 17.6, "r²SCAN-D4": 12.8, "LC-ωPBE-D3(BJ)": 23.6}}, {"form": "[Sn(C₃H₄N₂)(H₂O)₄]²⁺", "spin": "singlet", "shape": "square pyramidal", "donors": {"ring N of C₃H₄N₂": 1, "H₂O": 4}, "the_ligands'_movable_protons_are_on": {"ring N": 1}, "free_energy_above_it_with_no_outer_waters_kJ_per_mol": {"ωB97M-V": 11.7, "PBE0-D3(BJ)": 10.8, "r²SCAN-D4": 9.4, "LC-ωPBE-D3(BJ)": 15.0}}], "forms_compared_with_outer_waters": {"about": "Each is from its own search, and as DFT left it. Their free energies are by ωB97M-V and the learned potential's vibrations, and are unsure by about 10 kJ/mol. ", "forms": [{"form": "[Sn(C₃H₄N₂)(H₂O)₃]²⁺", "spin": "singlet", "shape": "seesaw", "donors": {"ring N of C₃H₄N₂": 1, "H₂O": 3}, "the_ligands'_movable_protons_are_on": {"ring N": 1}, "free_energy_kJ_per_mol": 0}, {"form": "[Sn(C₃H₄N₂)(H₂O)₅]²⁺", "spin": "singlet", "shape": "pentagonal pyramidal", "donors": {"ring N of C₃H₄N₂": 1, "H₂O": 5}, "the_ligands'_movable_protons_are_on": {"ring N": 1}, "free_energy_kJ_per_mol": 16}]}, "its_clusters_with_outer_waters": [{"hydrogen_bonds_given_to_the_outer_waters": 6, "hydrogen_bonds_taken_from_them": 2, "ωB97M-V_charge_on_them_e": 0.4, "B3LYP-D4_bonds_to_the_centre_Å": {"ring N of C₃H₄N₂": [2.252], "H₂O": [2.298, 2.382, 2.615]}, "ωB97M-V_chemical_potential_less_that_with_no_outer_waters_kJ_per_mol": -6.7}]}, {"species": "C₃H₄N₂", "spin": "singlet", "the_ligands'_movable_protons_are_on": {"ring N": 1}, "most_positive_proton": {"on": "N", "ωB97M-V_charge_e": 0.364, "B3LYP-D4_bond_length_Å": 1.018}, "ωB97M-V_most_negative_donor's_charge_e": -0.49, "ωB97M-V_levels_eV": {"highest filled": -8.855, "lowest empty": 1.302}, "ωB97M-V_dipole_D": 5.42, "ωB97M-V_SMD_solvation_energy_kJ_per_mol": -39.2, "CCSD_T1_diagnostic": 0.0121, "B3LYP-D4_zero_point_energy_kJ_per_mol": 186.9, "symmetry_number": 1, "searched": {"relaxations by the learned potential": 132, "constitutions ranked by DFT": 1, "forms that DFT began to relax": 1}, "its_clusters_with_outer_waters": [{"hydrogen_bonds_given_to_the_outer_waters": 1, "hydrogen_bonds_taken_from_them": 1, "ωB97M-V_charge_on_them_e": -0.06, "ωB97M-V_chemical_potential_less_that_with_no_outer_waters_kJ_per_mol": 12.3}, {"hydrogen_bonds_given_to_the_outer_waters": 1, "hydrogen_bonds_taken_from_them": 2, "ωB97M-V_charge_on_them_e": -0.07, "ωB97M-V_chemical_potential_less_that_with_no_outer_waters_kJ_per_mol": 14.3}, {"hydrogen_bonds_given_to_the_outer_waters": 1, "hydrogen_bonds_taken_from_them": 2, "ωB97M-V_charge_on_them_e": -0.08, "ωB97M-V_chemical_potential_less_that_with_no_outer_waters_kJ_per_mol": 11.4}]}, {"species": "[Sn(C₃H₄N₂)₂(H₂O)₂]²⁺", "spin": "singlet", "coordination_number": 4, "shape": "distorted seesaw", "opposite_each_other": ["H₂O and H₂O"], "bonds_to_the_centre": [{"donor": "ring N of C₃H₄N₂", "B3LYP-D4_lengths_Å": [2.263, 2.271], "ωB97M-V_bond_orders": [0.49, 0.49]}, {"donor": "H₂O", "B3LYP-D4_lengths_Å": [2.514, 2.524], "ωB97M-V_bond_orders": [0.24, 0.24]}], "ωB97M-V_charges_e": {"Sn": 1.11, "C₃H₄N₂, on average": 0.31, "H₂O, on average": 0.13}, "the_ligands'_movable_protons_are_on": {"ring N": 2}, "most_positive_proton": {"on": "O", "ωB97M-V_charge_e": 0.431, "B3LYP-D4_bond_length_Å": 0.972}, "ωB97M-V_levels_eV": {"highest filled": -9.473, "lowest empty": 0.639}, "ωB97M-V_dipole_D": 9.45, "ωB97M-V_SMD_solvation_energy_kJ_per_mol": -768.5, "CCSD_T1_diagnostic": 0.013, "B3LYP-D4_zero_point_energy_kJ_per_mol": 513.5, "symmetry_number": 2, "searched": {"relaxations by the learned potential": 220, "constitutions ranked by DFT": 10, "forms that DFT began to relax": 9}, "other_forms": [{"form": "[Sn(C₃H₄N₂)₂(H₂O)]²⁺", "spin": "singlet", "shape": "trigonal pyramidal", "donors": {"ring N of C₃H₄N₂": 2, "H₂O": 1}, "the_ligands'_movable_protons_are_on": {"ring N": 2}, "free_energy_above_it_with_no_outer_waters_kJ_per_mol": {"ωB97M-V": 5.4, "PBE0-D3(BJ)": 4.3, "r²SCAN-D4": 7.4, "LC-ωPBE-D3(BJ)": 2.7}}], "B3LYP-D4_harmonic_wavenumbers_cm⁻¹": "33 38 64 68 80 83 99 133 154 156 165 185 188 190 201 215 229 441 462 536 594 625 631 654 658 689 691 766 766 874 876 895 896 931 931 959 960 1076 1079 1102 1102 1143 1148 1202 1205 1287 1288 1371 1373 1462 1462 1540 1542 1578 1582 1583 1585 3272 3274 3287 3291 3295 3295 3586 3588 3741 3744 3821 3823", "B3LYP-D4_atoms_Å": "Sn 0.000 0.000 0.000; C 3.275 -1.090 2.781; C 1.973 -1.066 2.358; N 1.921 -0.407 1.141; C 3.163 -0.037 0.836; N 4.000 -0.437 1.807; H 3.743 -1.505 3.670; H 1.081 -1.470 2.831; H 3.475 0.500 -0.056; C 1.815 -0.665 -3.982; C 1.007 -0.012 -3.090; N 1.164 -0.600 -1.845; C 2.045 -1.589 -1.982; N 2.455 -1.649 -3.259; H 1.990 -0.520 -5.044; H 0.333 0.826 -3.247; H 2.395 -2.254 -1.195; O -0.185 -2.511 0.185; O 1.109 2.167 -0.627; H -0.773 -2.769 0.913; H 1.139 2.797 0.113; H 0.650 -2.979 0.356; H 2.024 2.111 -0.951; H 5.007 -0.279 1.814; H 3.131 -2.319 -3.626", "its_clusters_with_outer_waters": [{"hydrogen_bonds_given_to_the_outer_waters": 6, "hydrogen_bonds_taken_from_them": 1, "ωB97M-V_charge_on_them_e": 0.38, "B3LYP-D4_bonds_to_the_centre_Å": {"ring N of C₃H₄N₂": [2.259, 2.259], "H₂O": [2.401, 2.483]}, "ωB97M-V_chemical_potential_less_that_with_no_outer_waters_kJ_per_mol": -13.9}], "the_first_cluster's_B3LYP-D4_atoms_Å": "Sn 0.000 0.000 0.000; C 3.326 -1.812 2.273; C 2.003 -1.561 2.014; N 1.928 -0.631 0.993; C 3.179 -0.327 0.649; N 4.044 -1.023 1.401; H 3.808 -2.475 2.987; H 1.112 -1.983 2.473; H 3.476 0.376 -0.124; C 1.746 0.641 -4.018; C 0.893 0.935 -2.985; N 1.128 0.039 -1.957; C 2.097 -0.777 -2.364; N 2.492 -0.438 -3.598; H 1.883 1.098 -4.994; H 0.142 1.717 -2.904; H 2.515 -1.606 -1.803; O 0.064 -2.414 -0.577; O 1.044 2.153 0.199; H -0.511 -2.927 0.052; H 0.404 2.862 -0.068; H 0.955 -2.842 -0.495; H 1.863 2.315 -0.334; H 5.074 -1.015 1.257; H 3.235 -0.952 -4.097; O 2.530 -4.089 -3.186; H 1.641 -3.685 -3.332; H 3.190 -3.408 -3.465; O 2.413 -3.817 -0.488; H 3.226 -3.383 -0.187; H 2.538 -3.988 -1.459; O 6.724 -1.131 0.617; H 7.267 -0.331 0.681; H 6.661 -1.322 -0.346; O 5.301 -4.166 -5.943; H 4.588 -4.824 -5.750; H 5.160 -3.901 -6.864; O 3.304 -5.882 -5.124; H 2.591 -6.006 -5.770; H 2.923 -5.293 -4.426; O -1.233 -3.915 1.258; H -1.943 -4.480 0.919; H -0.453 -4.515 1.374; O -0.801 4.010 -0.558; H -1.032 4.638 0.144; H -0.502 4.567 -1.294; O -0.047 -3.051 -3.302; H -0.114 -2.225 -3.804; H -0.119 -2.778 -2.358; O 6.511 -1.768 -2.147; H 7.124 -2.516 -2.233; H 6.971 -1.033 -2.586; O 3.254 2.728 -1.313; H 4.110 2.472 -0.935; H 3.217 2.273 -2.170; O 1.123 -5.299 1.451; H 1.633 -4.867 0.726; H 1.106 -6.241 1.225; O 4.477 -2.333 -4.072; H 5.192 -2.176 -3.418; H 4.856 -2.915 -4.774"}], "run_times": ["a search by a learned potential (OrbMol-v2, with a cheap continuum), with single points and forces by B3LYP-D4 in C-PCM water in PySCF (25 atoms): 421 s on 8 vCPUs (AMD EPYC).", "relaxation of the likeliest forms by B3LYP-D4 in C-PCM water, in PySCF, 3 runs (25 to 28 atoms): 245 to 1,947 s each on 8 vCPUs (AMD EPYC, Intel Xeon).", "a search by a learned potential (OrbMol-v2, with a cheap continuum), with single points by B3LYP-D4 in C-PCM water in PySCF, 2 runs (3 to 9 atoms): 18 to 55 s each on 8 vCPUs (AMD EPYC).", "relaxation of the likeliest forms by B3LYP-D4 in C-PCM water, in PySCF, 2 runs (3 to 9 atoms): 17 to 33 s each on 4 vCPUs (AMD EPYC).", "vibrations by B3LYP-D4 in C-PCM water, in PySCF, 2 runs (3 to 9 atoms): 5 to 77 s each on 4 vCPUs (AMD EPYC).", "def2-TZVPD single points in PySCF, in four functionals in SMD water, and in ωB97M-V also in C-PCM and a vacuum, 11 runs (3 to 25 atoms): 11 to 1,340 s each on 4 vCPUs (AMD EPYC, Intel Xeon).", "vibrations by B3LYP-D4 in C-PCM water, in PySCF, 6 runs (19 to 25 atoms): 277 to 1,071 s each on 16 vCPUs (AMD EPYC, Intel Xeon).", "a search of outer waters by a learned potential (OrbMol-v2, with a cheap continuum), 7 runs (45 to 64 atoms): 758 to 1,747 s each on 32 vCPUs (AMD EPYC, Intel Xeon).", "relaxation with outer waters by B3LYP-D4 in C-PCM water, in PySCF, 6 runs (45 to 61 atoms): 362 to 2,435 s each on 16 vCPUs (AMD EPYC, Intel Xeon).", "def2-TZVPD single points in PySCF, in three functionals in SMD water, 4 runs (55 to 64 atoms): 798 to 1,750 s each on 32 vCPUs (AMD EPYC).", "vibrations with outer waters by B3LYP-D4 in C-PCM water, in PySCF, 8 runs (45 to 61 atoms): 1,220 to 2,704 s each on 32 vCPUs (AMD EPYC, Intel Xeon).", "def2-TZVPD single points in PySCF, in three functionals in SMD water, 3 runs (45 atoms): 519 to 800 s each on 16 vCPUs (AMD EPYC, Intel Xeon).", "a search by a learned potential (OrbMol-v2, with a cheap continuum), with single points and forces by B3LYP-D4 in C-PCM water in PySCF (28 atoms): 413 s on 16 vCPUs (Intel Xeon).", "a search for forms with more bound waters by a learned potential (OrbMol-v2, with a cheap continuum), with single points by B3LYP-D4 in C-PCM water in PySCF (28 atoms): 112 s on 8 vCPUs (AMD EPYC).", "relaxation with outer waters by B3LYP-D4 in C-PCM water, in PySCF (64 atoms): 1,062 s on 32 vCPUs (AMD EPYC)."]}